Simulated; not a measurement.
{"formula": "Sc4Pd2CuIn", "space_group": "R-3m", "property": "optical response and colour of a metal", "method": {"name": "r²SCAN", "program": "dft", "known_error": "In our tests on 21 metals, its reflectance near 633 nm missed the measured one by 4 percentage points in the median, but by 19 to 28 in copper, TiN and AuAl₂, and in an earlier test by 38 in VN."}, "notes": ["The spectrum is that of independent particles, without local fields or spin–orbit coupling. The free electrons' damping isn't calculated, but taken as 0.1 eV. The transitions between bands are smeared by 0.1 eV, and their lifetimes, which would smooth peaks and dips, are left out.", "A reflectance is a flat surface's at normal incidence, and the colour is that of its mirror reflection in daylight. They and ε are means over polarisations. The film is free-standing and has that mean ε, and the sunlight is AM1.5G. The sphere is far smaller than the wavelength, and a value for a range is a mean over photon energy. The dip is the lowest clear local minimum from 390 to 750 nm, and its place is only rough.", "The lowest plasmon is taken as the first energy at which ε₁ rises through zero with an ε₂ under 2, or under 5 if that zero is sharp. The strongest peak of energy loss can lie far higher. Over 8 eV ε₁ often grazes zero, so the plasmon can be many eV wide, and another zero could have counted. Its energy hasn't been tested against measurement."], "structure": {"cell": {"a": 4.734, "c": 23.184}, "sites": [["Sc", "6c", 0, 0, 0.1174], ["Sc", "6c", 0, 0, 0.3689], ["Pd", "6c", 0, 0, 0.2452], ["Cu", "3a", 0, 0, 0], ["In", "3b", 0, 0, 0.5]], "relaxed_in": "r²SCAN", "starting_structure": "a calculated one from the Alexandria database"}, "values": {"unscreened_plasma_energy_of_free_electrons_eV": 4.17, "least_unscreened_plasma_energy_over_polarisations_eV": 4.09, "polarisation_of_plasmon_and_onset": "none, as they are those of the mean ε", "lowest_plasmon_eV": 12.49, "interband_onset_eV": null, "reflectance_percent": {"450 nm": 32, "550 nm": 35, "633 nm": 40, "650 nm": 42}, "permittivity_at_633_nm": {"ε1": -0.78, "ε2": 7.6}, "dip_in_reflectance": {"wavelength_nm": 440, "reflectance_percent": 32}, "interband_ε2": {"0.5 eV": 98, "0.75 eV": 42, "1 eV": 16, "1.25 eV": 9.5, "1.5 eV": 7.1, "2 eV": 7.5, "3 eV": 7.8, "5 eV": 11}, "plasmonic_quality_−ε1/ε2_at_633_nm": 0.1, "colour_CIELAB": {"L*": 67, "a*": 3, "b*": 5, "C*": 6}, "sunlight_absorbed_by_an_opaque_piece_percent": 43, "daylight_through_a_10_nm_film_percent": 48, "width_of_hyperbolic_range_eV": 0.0, "absorption_of_a_small_sphere_in_water_um2_per_um3": {"400 to 700 nm": 23, "700 to 1350 nm": 10}, "mean_interband_ε2_from_800_to_2500_nm": 28}, "ground_state": {"method": "r²SCAN", "program": "dft", "energy_above_hull_meV_per_atom": 38, "magnetic_order": "none"}, "notes_on_the_results": {"notes": ["The free electrons' plasma energy is 4.17 eV (4.2 across c and 4.1 along c). The mean ε₁ first rises through zero at 2.07 eV, but with an ε₂ of 7.8 that is too damped to count as a plasmon. The lowest zero that is sharp, or has little loss, is the plasmon at 12.49 eV.", "Up to 8 eV, the mean ε₂ of the transitions between bands has a local peak of 11 at 5.2 eV. It is already over 1 at 0.3 eV, the lowest energy that is looked at, so no onset is given. A clear window, in which it stays under 1 just above the plasmon, is looked for only where the plasmon lies under 5 eV.", "At 633 nm, by axis, ε is −1.4 + 7.2i across c and 0.38 + 8.6i along c. Depending on the polarisation, it reflects 41% across c and 39% along c, a contrast of 3 points by the unrounded values.", "Between 0.5 and 5 eV, a small sphere of it in water absorbs with its most prominent peak at 1.79 eV, where its cross-section for each volume is 26 μm² per μm³ and ε is −3.4 + 7.1i for the polarisation that absorbs most. By 5 eV that cross-section has risen further, to 44. The sphere's plasmon needs ε₁ near −3.5 and a small ε₂.", "From 1.89 eV to 2.13 eV, ε₁ is negative for one polarisation and positive for another, and that is the widest of several such stretches. But to count as hyperbolic it has to be larger in size than ε₂ in both, and no such range is 0.05 eV wide. Within that stretch it comes nearest at 2.04 eV, where ε is −0.61 + 7.3i across c and 0.71 + 8.6i along c."]}, "run_times": {"this_property": ["r²SCAN single point with independent-particle optics (8 atoms, 500 k-points, 131 bands, k·p interpolation between the k-points): 70 s on 4 vCPUs (AMD EPYC)."]}}